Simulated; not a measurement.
{"formula": "Ba2MnSe3", "space_group": "Cmcm", "property": "band gap", "method": {"name": "HSE06, without phonons or spin–orbit coupling", "program": "dft", "known_error": "In our tests on eight chalcogenides of divalent manganese, HSE06 missed the measured gap by 0.3 eV on average, and was about 1 eV too narrow in the one oxide."}, "notes": ["Whether the gap is direct is judged in the zone of the magnetic cell, which is twice as large as the crystal's primitive cell and folds its bands.", "Excitations within a partly filled d shell can absorb light far below this gap.", "The remaining notes are on the crystal's structure and ground state.", "r²SCAN+rVV10 can choose the wrong magnetic order, or give one to a crystal that really has none."], "values": {"band_gap_eV": 2.51, "gap_type": "direct", "least_direct_gap_eV": 2.51}, "structure": {"cell": {"a": 4.423, "b": 13.909, "c": 12.553}, "sites": [["Ba", "4a", 0, 0, 0], ["Ba", "4c", 0, 0.2519, 0.25], ["Mn", "4c", 0, 0.5361, 0.25], ["Se", "4c", 0, 0.9346, 0.25], ["Se", "8f", 0, 0.3535, 0.5933]], "relaxed_in": "r²SCAN+rVV10", "starting_structure": "a calculated one from the Open Quantum Materials Database"}, "ground_state": {"method": "r²SCAN+rVV10", "program": "dft", "energy_above_hull_meV_per_atom": 79, "band_gap_eV": 1.82, "magnetic_order": "antiferromagnetic"}, "notes_on_the_results": {"notes": ["The remaining notes are on the crystal's structure and ground state.", "The crystal lies 79 meV per atom above another structure of this formula, a measured one (COD 4344296) in space group Pnma."]}, "run_times": {"this_property": ["HSE06 single point with band energies (24 atoms, 12 k-points, bands at 7 k-points, spin-polarised): 89 s on 32 vCPUs (AMD EPYC)."]}}